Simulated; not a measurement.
{"formula": "CeB6", "space_group": "Pm-3m", "property": "the elastic constants, and the bulk, shear and Young's moduli", "method": {"name": "small strains, starting from the crystal as relaxed in BEEF-vdW", "program": "VASP 6.6.1", "run_in": "BEEF-vdW", "as_run": ["VASP strained the relaxed crystal, in BEEF-vdW."], "in_general": "The cell is strained slightly along each independent direction, its atoms are relaxed, and the elastic constants are read from the stresses, in the ground state's own method and magnetic order. The moduli are Hill's means for a dense polycrystal at 0 K. They say how a perfect crystal gives at first, and nothing of when it yields or breaks. Our DFT code, VASP or ABINIT gives the forces and stresses, and our own scripts fit the constants to them. Outside our DFT code they also relax the atoms, and they correct VASP's stress for its cutoff."}, "notes": ["VASP strained the relaxed crystal, in BEEF-vdW."], "structure": {"cell": {"a": 4.132}, "sites": [["Ce", "1a", 0, 0, 0], ["B", "6f", 0.1988, 0.5, 0.5]], "relaxed_in": "BEEF-vdW", "starting_structure": "a measured one from the Crystallography Open Database"}, "values": {"bulk_modulus_in_GPa": 166, "shear_modulus_in_GPa": 126, "Young's_modulus_in_GPa": 301}, "notes_on_the_results": {"notes": ["Elastic constants in GPa (atoms relaxed under strains of about 2%, averaged over magnetic domains): C₁₁ = 469, C₁₂ = 14.1, C₄₄ = 82.7.", "A polycrystal, by Hill's mean: bulk modulus 166 GPa, shear modulus 126 GPa, Young's modulus 301 GPa, Poisson's ratio 0.20."]}, "run_times": {"this_calculation": ["The learned potential PET-OMat, finite-difference Hessian to precondition DFT's relaxation, 5 runs (14 atoms): 11 to 12 s each on 4 vCPUs (AMD EPYC), summing to 58 s.", "VASP, BEEF-vdW relaxation in a fixed cell for the elastic constants, 5 runs (14 atoms, 1,372 k-points, spin-polarised): from 6.4 min (2 steps) to 59 min (3 steps) on 16 vCPUs, summing to 2.6 h.", "Together these used 42 vCPU-hours."]}}